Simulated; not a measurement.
{"property": "adsorption energy beyond DFT", "adsorbate": "H2S", "adsorbate_name": "hydrogen sulfide", "adsorbate_formula": "H2S", "surface": "Mo(110), with half a layer of O in threefold hollows (2×1)", "series": ["Adsorption of the hydrides of Si, P, S and Cl on Mo(110), with half a layer of O in threefold hollows (2×1), changing the element", "Adsorption of H2S and the thiols, RSH, on Mo(110), with half a layer of O in threefold hollows (2×1), changing the group R", "Adsorption of H2S on metals with adsorbed O, changing the metal, with its usual cover of O", "Adsorption of H2S on the metals, nitrides and oxides that meet in selective deposition, changing the surface"], "definition": "The energy of the slab with one adsorbate, less those of the relaxed clean slab and the free adsorbate, so that a negative one means binding. It has no zero-point, thermal or spin–orbit term.", "slab": "The slab was cut from the bulk crystal, with 4 atomic layers. The lowest 2 are held at the bulk's places. Its cell has 64 Mo and 8 O, and one adsorbate on one side, which is 0.89 per nm².", "structures": "A value beyond DFT is from single points on r²SCAN+rVV10's lattice and structures, and not at its own minimum. The structure with the adsorbate is the lowest found in which it stays whole, from poses that learned potentials proposed. Its S is bonded to 1 Mo of the surface.", "methods": {"RPA": "Exact exchange and the RPA's correlation on PBEsol's orbitals, with PAW, cutoffs of 570 eV for the orbitals and 200 eV for the response, and the DFT code's own corrections for that cutoff and for the mesh. It takes the whole slab, without spin, in a cell 22 Å high, with a shifted 2×2 mesh, and the free adsorbate in a box. The slab has Fermi–Dirac smearing of 0.1 eV.", "the functionals": "Plane-wave PAW DFT, with a dipole correction and Gaussian smearing of 0.2 eV, extrapolated to none. r²SCAN+rVV10 relaxed the slabs at a cutoff of 570 eV with a Γ-centred 3×3 mesh. rev-vdW-DF2, vdW-DF2 and RPBE each relaxed the lowest structure and its references again, with no search of its own (so a looser form may be lower in it) and with the slab scaled to its own lattice, at 510 eV (570 for vdW-DF2). The free adsorbate is in a box, at Γ with 0.01 eV of smearing. The DFT code's cutoffs are the middle of a smooth edge, and its single points have its search for lower electronic states. The slab's runs have no spin."}, "known_errors": {"beyond DFT": "This sort of face and adsorbate is unchecked against measurements. Against 16 measured energies of NH₃ and small organic molecules on Cu, Ag, Au and Pt, RPA erred by 0.12 eV (18%) on average, and missed our marks for changes between like cases; r²SCAN+rVV10 erred by 0.22 eV (31%) in the same cases. In tests of convergence alone, a finer mesh or a higher response cutoff moved the RPA by 0.01 eV (1%) on average.", "the functionals": "This sort of face wasn't checked against measurements. On others r²SCAN+rVV10 mostly bound small adsorbates too strongly, with mean errors of 23% for atoms, radicals and CO on bare metals, 31% for other molecules there and 41% on bare conducting compounds. Against the RPA on its own structures, on Cu, Ru, Mo and TiN, r²SCAN+rVV10 bound molecules more strongly by 0.42 eV on average (44%, in 38 cases), and atoms and radicals by 0.45 eV (12%, in 17). rev-vdW-DF2 did so by 21% and 13%. In 70 random cases, two searches that were at least as thorough as this one differed by over 0.05 eV in five (by up to 1.2 eV, or about 50%), and in a sixth only one of them found a minimum with the molecule whole. So a lower structure is missed in a few per cent or more. In 25 cases, 1.3 to 2 times the area moved the energy by 0.02 eV on average (1%), and 0.19 at most. On ten metallic faces two more held layers moved CO's and O's energies by 0.06 eV on average (2%), and by 0.13 at most."}, "notes": ["The pattern of O is borrowed from W(110).", "In r²SCAN+rVV10 the search also met a lower product of a reaction, so the whole adsorbate is at best metastable."], "adsorption_energy_eV": {"RPA": -0.65, "r²SCAN+rVV10": -0.8, "rev-vdW-DF2": -0.74, "vdW-DF2": -0.49, "RPBE": -0.16}, "agreement": "All the methods agree on the sign.", "structure": {"about": "In Å, from the slab's nearest atom, with z along the outward normal.", "cell_ang": [[10.891, 0.0, 0.0], [-3.63, 10.268, 0.0], [0.0, 0.0, 25.0]], "adsorbate": ["S 2.45 1.61 1.47", "H 1.11 1.51 1.64", "H 2.48 2.92 1.81"], "nearest_atoms_of_the_slab": ["O 0.00 0.00 0.00", "Mo 3.10 1.70 -1.07", "O -0.89 2.58 0.00", "O 4.64 2.62 0.03", "Mo 0.50 1.64 -1.15", "O 3.63 5.13 -0.01", "Mo 2.22 4.33 -1.22", "O 5.45 0.01 0.00", "Mo 1.42 -0.94 -1.13", "Mo 4.03 -0.82 -1.19"]}, "run_times": ["the RPA on PBEsol's orbitals, in the DFT code, 3 runs (3 to 75 atoms): 19 to 193 s each on one H200."]}